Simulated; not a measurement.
{"formula": "Li2Pt3B", "space_group": "P4_332", "property": "relaxed structure and ground state", "method": {"name": "MS2", "program": "VASP 6.6.1", "in_general": "The crystal is relaxed with density functional theory in VASP, a plane-wave PAW code, using MS2, a meta-GGA functional, with spin. DFT starts from a learned potential's guess (PET-MAD or PET-OMat) where that lies near the starting structure, and from the starting structure too where the guess goes far. A few collinear magnetic orders are tried wherever a moment survives, and the relaxation keeps the starting symmetry unless such an order lowers it. All this is at 0 K, for perfectly ordered crystals, without zero-point energy, spin–orbit coupling, a Hubbard U or long-range dispersion forces. VASP gives the energies, forces and stresses, and our own optimiser moves the atoms and the cell, with the stress corrected for the finite cutoff. In our tests, runs on one structure settled in states up to 0.17 eV per atom apart, and volumes were up to 8% too small."}, "structure": {"cell": {"a": 6.743}, "sites": [["Li", "8c", 0.4455, 0.4455, 0.4455], ["Pt", "12d", 0.125, 0.6895, 0.5605], ["B", "4a", 0.125, 0.125, 0.125]], "relaxed_in": "MS2", "starting_structure": "a measured one from the Crystallography Open Database", "before_relaxation": {"space_group": "P4_332", "cell": {"a": 6.755}, "sites": [["Li", "8c", 0.457, 0.457, 0.457], ["Pt", "12d", 0.125, 0.6921, 0.5579], ["B", "4a", 0.125, 0.125, 0.125]]}}, "values": {"volume_Å3_per_atom": 12.77, "density_g_per_cm3": 13.21, "formation_energy_eV_per_atom": -0.486, "band_gap_eV": 0.0, "magnetic_order": "none"}, "measured": ["Measured at an unlisted temperature: a = 6.755 Å (Eibenstein and Jung, Journal of Solid State Chemistry, 1997; COD 1511225). The relaxed volume is 0.5% smaller. In the measured cell, the relaxed fractional coordinates put every atom within 0.14 Å of its measured place. One Pt atom's 2 nearest Li in the measured crystal lie at a mean of 2.63 Å, and in the relaxed one the same atoms lie at a mean of 2.74 Å. Either the calculation or the measurement may be at fault, since published coordinates are often much less sure than the cell."], "notes_on_the_results": {"notes": ["Relaxed Li₂Pt₃B: space group P4_332, 24 atoms in the primitive cell, 12.77 Å³ per atom, 13.21 g/cm³", "Neighbours: Li has 3 Li at 2.57 Å and 9 Pt (3 at 2.74, 3 at 2.79 and 3 at 2.82 Å). Pt has 2 B at 2.14 Å (149° apart), 6 Li (2 at 2.74, 2 at 2.79 and 2 at 2.82 Å) and 4 Pt at 2.74 Å. B has 6 Pt at 2.14 Å.", "Formation energy: −0.486 eV per atom, from bcc Li (space group Im-3m), fcc Pt (space group Fm-3m) and α-rhombohedral B (space group R-3m).", "Magnetism: no moments. No lower state came from starting with parallel spins.", "Band gap (MS2): none, so it is a metal. The density of states at the Fermi level, averaged over about 0.1 eV, is 0.39 per eV per atom."]}, "run_times": {"this_calculation": ["VASP, MS2 single point, 3 runs (24 atoms, light settings): from 4.7 min (5×5×5 k-mesh) to 13 min (5×5×5 k-mesh, spin-polarised) on 4 vCPUs (AMD EPYC), summing to 24 min.", "VASP, MS2 single point (24 atoms, 256 k-points): 8.9 min on 16 vCPUs (AMD EPYC).", "The learned potential PET-OMat, finite-difference Hessian to precondition DFT's relaxation, 2 runs (24 atoms): 8 to 10 s each on 4 vCPUs (AMD EPYC).", "VASP, MS2 relaxation, 2 runs (24 atoms): 5.7 min (54 k-points, 4 steps) and 14 min (256 k-points, 7 steps) on 16 vCPUs (Intel Xeon).", "VASP, MS2 single point with band energies (24 atoms, 128 k-points, bands at 36 k-points): 8.8 min on 16 vCPUs (AMD EPYC).", "Together these used 12 vCPU-hours."]}}